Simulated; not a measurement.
{"formula": "Ca2Ni12Ge7", "space_group": "P-6", "property": "plasma frequency and Fermi velocity", "method": {"name": "r²SCAN", "program": "The DFT code and BoltzTraP2 26.3.1", "known_error": "In our tests on 28 metals, its plasma frequencies missed the measured ones by 13% in the median and were mostly too high, most of all in the magnets Fe and FeSn, at 1.7 and 2.6 times the measured."}, "notes": ["BoltzTraP2 interpolated the bands from 234 irreducible k-points. The sums over the Fermi surface are at 300 K, without spin–orbit coupling. The plasma frequency is Drude's, unscreened. All electrons are taken to have one mean free path λ, which isn't calculated. Correlations that make electrons heavier are left out."], "values": {"plasma_frequency_eV": 2.42, "rms_fermi_velocity_1e5_m_per_s": 2.12, "resistivity_times_mean_free_path_1e-16_ohm_m2": 19.9, "lowest_plasma_frequency_eV": 1.99, "highest_plasma_frequency_eV": 3.11, "resistivity_times_mean_free_path_along_best_axis_1e-16_ohm_m2": 12.9, "resistivity_times_mean_free_path_along_worst_axis_1e-16_ohm_m2": 27.3}, "structure": {"cell": {"a": 9.36, "c": 3.747}, "sites": [["Ca", "1a", 0, 0, 0], ["Ca", "1d", "1/3", "2/3", 0.5], ["Ni", "3j", 0.1133, 0.3834, 0], ["Ni", "3j", 0.3863, 0.2024, 0], ["Ni", "3k", 0.0377, 0.7535, 0.5], ["Ni", "3k", 0.555, 0.1297, 0.5], ["Ge", "1e", "2/3", "1/3", 0], ["Ge", "3j", 0.0607, 0.6053, 0], ["Ge", "3k", 0.2628, 0.0327, 0.5]], "relaxed_in": "r²SCAN", "starting_structure": "a calculated one from the Alexandria database"}, "ground_state": {"method": "r²SCAN", "program": "dft", "energy_above_hull_meV_per_atom": 12, "magnetic_order": "none"}, "notes_on_the_results": {"notes": ["The plasma frequency is 1.99 eV in the ab plane and 3.11 along c, with a root mean square of 2.42. On their own k-mesh, these sums have 0.67 states per eV and atom at the Fermi level.", "The resistivity times λ is 27.3 × 10⁻¹⁶ Ω m² in the ab plane and 12.9 along c, with a harmonic mean of 19.9."]}, "run_times": {"this_property": ["r²SCAN single point with band energies, 5 runs (21 atoms, 275 k-points): from 16 s (bands at 35 k-points) to 2.8 min (bands at 320 k-points) on 16 vCPUs (AMD EPYC), summing to 6.1 min.", "BoltzTraP2, band interpolation and Boltzmann transport, 3 runs (21 atoms): from 3 s (9 bands, 35 irreducible k-points) to 4 s (10 bands, 234 irreducible k-points) on 4 vCPUs (AMD EPYC), summing to 10 s.", "Together these used 99 vCPU-minutes."]}}